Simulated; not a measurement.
{"formula": "CuMg2AlSe4", "space_group": "I-42m", "property": "point defect", "of": {"defect": "F on Se's site"}, "method": {"name": "HSE06 supercell at one k-point, with the atoms held where r²SCAN left them after a search in PBEsol, and corrected for its size", "program": "VASP 6.6.1, with our DFT code for the band gap and the permittivities, and pydefect 0.10.1 for the correction", "known_error": "Twenty donors' levels were 0.13 eV from measured ones on average, but the eight deeper than 0.1 eV were 0.3 off and the worst 1.2."}, "notes": ["Charges from +1 to −1 were calculated, in a supercell of 48 atoms whose images lie 10.8 Å apart. There, at one mean-value k-point, away from Γ, VASP relaxed twelve defect structures with PBEsol, and then, with r²SCAN, the best at each charge that the defect held. A relaxation stops, often at its first step in the second functional, once it is predicted to gain under 4 meV more in the first or 8 meV in the second, and that gain is counted. One that runs out of steps may have up to 50 meV left. The size correction (after Kumagai and Oba) uses a static permittivity of 7.5 to 7.7 by axis.", "Only the nearest neighbours are listed, so longer bonds may be left out.", "The remaining notes are on the crystal's structure and ground state.", "r²SCAN puts Cu's and Ag's filled d levels too high, so such a compound's gap is typically 0.6 to 1.1 eV too narrow, and can close."], "caution": "Some of these results are doubtful; see the notes after them.", "values": {"host_band_gap_eV": 2.72, "stable_charges": [1, 0, -1], "transition_levels": [{"charges": "+1/0", "above_valence_band_eV": 2.1, "below_conduction_band_eV": 0.61}, {"charges": "0/-1", "above_valence_band_eV": 2.16, "below_conduction_band_eV": 0.55}]}, "structure": {"cell": {"a": 5.767, "c": 11.493}, "sites": [["Cu", "2a", 0, 0, 0], ["Mg", "4d", 0, 0.5, 0.25], ["Al", "2b", 0, 0, 0.5], ["Se", "8i", 0.2457, 0.2457, 0.3844]], "relaxed_in": "r²SCAN", "starting_structure": "a calculated one from the Alexandria database"}, "ground_state": {"method": "r²SCAN", "program": "our DFT code", "energy_above_hull_meV_per_atom": 18, "magnetic_order": "none"}, "notes_on_the_results": {"notes": ["VASP then ran HSE06 on four of the defect's structures and on the perfect cell, with the atoms held. Those are the states that were stable in r²SCAN or might become so, and the hybrid hasn't tested any other charge. The valence-band top is the perfect cell's highest level, moved by r²SCAN's step from its k-point to the true top, and the gap of 2.7 eV is HSE06's by our DFT code.", "As the Fermi level rises through the gap, the defect's charge goes from +1 to 0, then −1. (+1/0) lies 2.10 eV above the valence-band top and 0.61 eV below the conduction-band bottom. (0/−1) lies 2.16 eV above the valence-band top and 0.55 eV below the conduction-band bottom.", "Counting from the valence-band top, the study from r²SCAN's energies, in the same gap, has (+1/0) at 1.73 eV; (0/−1) unsettled at 2.49 eV. That study's energy at a charge of 0 isn't plain r²SCAN's, whose self-interaction tends to spread a carrier. The trapped electron's energy is taken from its orbital, as calculated in the same structure without that carrier. Not all of that study's levels are settled.", "At a charge of +1, it has 1 Al at 1.79 Å and 1 Mg at 2.00 Å, where Se had 1 Al at 2.40 Å, 1 Cu at 2.46 Å and 2 Mg at 2.56 Å (of which 1 Cu is now 3.97 Å away and 1 Mg is now 3.84 Å away), and lies 1.0 Å off the site, and one Mg atom has moved 0.8 Å away from the defect's site. At a charge of 0, with one unpaired electron and 47% of the atoms' spin on one Al, it has 2 Mg at 1.89 Å, where Se had 1 Al at 2.40 Å, 1 Cu at 2.46 Å and 2 Mg at 2.56 Å (of which 1 Cu is now 3.75 Å away and 1 Al is now 3.20 Å away), and lies 1.1 Å off the site. At a charge of −1, it has 2 Mg at 1.86 to 1.92 Å, where Se had 1 Al at 2.40 Å, 1 Cu at 2.46 Å and 2 Mg at 2.56 Å (of which 1 Cu is now 3.20 Å away and 1 Al is now 3.31 Å away), and lies 1.2 Å off the site, and one Mg atom has moved 0.8 Å towards the defect's site.", "With self-interaction taken out, the study in r²SCAN traps an electron 0.98 eV from the conduction-band bottom, at a charge of 0. Methods can differ by half an eV or more on such a carrier, even on one structure.", "At a charge of −1 at least one starting structure didn't settle, or rearranged the whole cell, and is left out.", "The charge 0 is stable by only 0.03 eV, which is within this method's error, so it may not be stable at all. HSE06 often makes so wide a gap too narrow, by a few tenths of an eV or, in the widest, by over 2 eV, so levels may lie further from one edge or both than is given, and one just inside the true gap may be missed."]}, "run_times": {"this_property": ["Our DFT code, r²SCAN single point (8 atoms, 75 k-points): 10 s on 4 vCPUs (AMD EPYC).", "Our DFT code, HSE06 single point with band energies (8 atoms, 75 k-points, bands at 2 k-points): 40 s on 16 vCPUs (AMD EPYC).", "Our DFT code, r²SCAN single point with band energies (8 atoms, 5×5×5 k-mesh, bands at 4 k-points): 11 s on 4 vCPUs (AMD EPYC).", "Our DFT code, r²SCAN DFPT Γ-point phonons, permittivity and Born charges with their ground state (8 atoms, 75 k-points, further k-points of its own for the field's response): 34 s on 16 vCPUs (AMD EPYC).", "pydefect, finite-size charge corrections, 15 runs: 2 to 3 s each on 4 vCPUs, summing to 36 s.", "Its runs, timed or not, include those on the perfect crystal, and the semilocal search for the defect's structures."]}}